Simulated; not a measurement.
{"formula": "YSc2N", "space_group": "R-3m", "property": "electric field gradients and quadrupole couplings", "method": {"name": "r²SCAN", "program": "dft", "known_error": "In our tests on 74 crystals, none a known magnet or with a U, 83 quadrupole couplings lay typically 10% from the measured ones, but small ones can be far off, and in four salts with nearly degenerate d orbitals Fe's Mössbauer splittings were mostly 1.6 to 3 times too large."}, "notes": ["The gradients are for atoms at rest. Vzz is the tensor's principal value of largest size. A coupling is the size of eQVzz/h, for the isotope's tabulated quadrupole moment Q (Stone, IAEA, INDC(NDS)-0833, 2021).", "The gradients are those of the magnetic state, whose order, uneven filling of the orbitals or slight distortion can give a site a gradient or an asymmetry that the structure's symmetry forbids. Where it makes a site's atoms differ, the largest is given. An NQR line leaves out the hyperfine field of that order, which would split it.", "The remaining notes are on the crystal's structure and ground state.", "r²SCAN can give a metal moments that are too large, or that the real one lacks, and can choose the wrong order."], "caution": "Some of these results are doubtful; see the notes after them.", "structure": {"cell": {"a": 3.287, "c": 25.457}, "sites": [["Y", "3a", 0, 0, 0], ["Sc", "6c", 0, 0, 0.2142], ["N", "3b", 0, 0, 0.5]], "relaxed_in": "r²SCAN", "starting_structure": "a calculated one from the Alexandria database"}, "values": {"sites": {"Y": {"Vzz_1e21_V_per_m2": -13.9, "asymmetry": 0.0}, "Sc": {"Vzz_1e21_V_per_m2": -0.01}, "N": {"Vzz_1e21_V_per_m2": 0.09, "asymmetry": 0.0, "isotope": "14N", "quadrupole_coupling_size_MHz": 0.046, "highest_NQR_line_MHz": 0.035}}}, "ground_state": {"method": "r²SCAN", "program": "dft", "energy_above_hull_meV_per_atom": 127, "magnetic_order": "antiferromagnetic"}, "notes_on_the_results": {"notes": ["At Sc, a coarser mesh of k-points changes the gradient by 87%.", "At Y and N, a coarser mesh of k-points may change the gradient by up to a quarter, or by 0.04 × 10²¹ V/m² where it is small.", "At Sc the asymmetry comes out as 0.00, with Vzz along c, and 45Sc's coupling and highest NQR line as 0.044 and 0.009 MHz. Only Vzz is given as a value, and it shows only that the gradient is near zero, since in a metal so small a one may be mostly the k-mesh's noise."]}, "run_times": {"this_property": ["r²SCAN single point with electric field gradients, 2 runs (8 atoms, spin-polarised): 36 s (1,323 k-points) and 77 s (2,704 k-points) on 16 vCPUs (AMD EPYC)."]}}